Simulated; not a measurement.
{"formula": "ScAl", "space_group": "Pm-3m", "property": "relaxed structure and ground state", "method": {"name": "PBE", "program": "dft", "in_general": "The crystal is relaxed with density functional theory in a plane-wave PAW code, using PBE, a GGA functional, with spin. DFT starts from a learned potential's guess (PET-MAD or PET-OMat) where that lies near the starting structure, and from the starting structure too where the guess goes far. A few collinear magnetic orders are tried wherever a moment survives, and the relaxation keeps the starting symmetry unless such an order lowers it. All this is at 0 K, for perfectly ordered crystals, without zero-point energy, spin–orbit coupling, a Hubbard U or long-range dispersion forces."}, "structure": {"cell": {"a": 3.379}, "sites": [["Sc", "1a", 0, 0, 0], ["Al", "1b", 0.5, 0.5, 0.5]], "relaxed_in": "PBE", "starting_structure": "a calculated one from the Materials Project", "before_relaxation": {"space_group": "Pm-3m", "cell": {"a": 3.37}, "sites": [["Sc", "1a", 0, 0, 0], ["Al", "1b", 0.5, 0.5, 0.5]]}}, "values": {"volume_Å3_per_atom": 19.29, "density_g_per_cm3": 3.1, "formation_energy_eV_per_atom": -0.45, "band_gap_eV": 0.0, "magnetic_order": "none"}, "notes_on_the_results": {"notes": ["Relaxed ScAl: space group Pm-3m, 2 atoms in the primitive cell, 19.29 Å³ per atom, 3.10 g/cm³", "Neighbours: Sc has 8 Al at 2.93 Å and 6 Sc at 3.38 Å. Al has 8 Sc at 2.93 Å [cube]. The shortest Al–Al distance is 3.38 Å.", "Formation energy: −0.450 eV per atom, from hcp Sc (space group P6_3/mmc) and fcc Al (space group Fm-3m).", "Magnetism: no moments. No lower state came from starting with parallel spins.", "Band gap (PBE): none, so it is a metal. The density of states at the Fermi level, averaged over about 0.1 eV, is 0.40 per eV per atom."]}, "run_times": {"this_calculation": ["PBE single point, 4 runs (2 atoms): from 3 s (256 k-points, spin-polarised) to 3 s (1,372 k-points, spin-polarised, light settings) on 4 vCPUs (AMD EPYC), summing to 12 s.", "PBE relaxation, 2 runs (2 atoms): 5 s (2,916 k-points, 5 steps) and 6 s (5,488 k-points, 4 steps) on 4 vCPUs (AMD EPYC).", "PBE single point with band energies (2 atoms, 1,024 k-points, bands at 190 k-points): 3 s on 4 vCPUs (AMD EPYC).", "Together these used 1.7 vCPU-minutes."]}}